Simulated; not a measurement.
{"formula": "BaSi2O4(OH)2·2H2O", "space_group": "P2_1/c", "property": "surface energy and band edges", "of": {"face": "(0 0 1)", "termination": "H (out of O3H), with O (out of SiOH) at 0.50 Å, H at 0.65 Å, SiH (out of SiOH) at 0.96 Å, H at 1.20 Å, 3 O (out of O3H) at 1.43 Å and BaO at 1.81 Å beneath it as cut"}, "method": {"name": "r²SCAN on a slab, with HSE06 for the band edges that are marked so", "program": "dft", "known_error": "In our tests on ten faces, ionisation energies were on average 0.4 eV off in HSE06 and 0.8 in r²SCAN, and up to 1.1 and 1.7 too low (MgO), and seven faces' affinities 0.3 and 0.4 eV off on average, and up to 0.9 and 1.2; the surface energy is untested."}, "notes": ["The cut parts groups that share a corner in the crystal, and leaves the bridging O on only one of them. Such a face may bond again in a way that wasn't found, and lie much lower.", "The band edges are the crystal's own, and leave out the face's states in the gap.", "The cut isn't flat, but goes round some atoms.", "The slab is bare and stoichiometric. A learned potential (PET-OMat) chose its cut and starting positions, from which r²SCAN relaxed it, with its middle held. A reconstruction may have been missed.", "The remaining notes are on the crystal's structure and ground state.", "The gap in r²SCAN is typically 20 to 30% too narrow, by our tests."], "caution": "Some of these results are doubtful; see the notes after them.", "values": {"surface_energy_J_per_m2": 0.78, "ionisation_energy_eV": 7.22, "electron_affinity_eV": 1.35, "ionisation_energy_hse06_eV": 8.04, "electron_affinity_hse06_eV": 1.02, "gap_at_face_eV": 4.94, "filled_surface_states_above_valence_top_eV": 0.51, "empty_surface_states_below_conduction_bottom_eV": 0.42, "tensile_surface_stress_averaged_over_directions_N_per_m": -0.1, "outer_atoms_move_out_from_slab_middle_A": {"H": -1.0}}, "structure": {"cell": {"a": 7.859, "b": 10.577, "c": 8.447, "beta": 94.83}, "sites": [["Ba", "4e", 0.2042, 0.1487, 0.1237], ["H", "4e", 0.0036, 0.6113, 0.0464], ["H", "4e", 0.0677, 0.6383, 0.726], ["H", "4e", 0.1142, 0.0833, 0.8024], ["H", "4e", 0.1681, 0.0379, 0.4949], ["H", "4e", 0.182, 0.6705, 0.2367], ["H", "4e", 0.415, 0.5672, 0.1593], ["Si", "4e", 0.299, 0.7451, 0.9683], ["Si", "4e", 0.4904, 0.1165, 0.7735], ["O", "4e", 0.0053, 0.5697, 0.671], ["O", "4e", 0.1212, 0.1194, 0.4577], ["O", "4e", 0.1441, 0.7098, 0.3374], ["O", "4e", 0.2341, 0.6286, 0.0684], ["O", "4e", 0.306, 0.1508, 0.8214], ["O", "4e", 0.3564, 0.634, 0.5827], ["O", "4e", 0.4659, 0.7107, 0.8731], ["O", "4e", 0.4827, 0.0302, 0.2807]], "relaxed_in": "r²SCAN", "starting_structure": "a measured one from the Crystallography Open Database", "slab": {"atoms": 204, "thickness_A": 25.3, "surface_cell": {"a": 7.86, "b": 10.58, "gamma": 90.0}}}, "ground_state": {"method": "r²SCAN", "program": "dft", "energy_above_hull_meV_per_atom": 0, "magnetic_order": "none"}, "notes_on_the_results": {"notes": ["Relaxing forms new H–O bonds of 0.98 Å in place of severed ones.", "It moves H atoms by up to 1.9 Å, so the values are of a face that has rearranged, and may no longer end as it was cut.", "The cut breaks 4.8 Ba–O (2.78 to 2.97 Å) and 2.4 Si–O (1.65 Å) bonds per nm², besides 2.4 H–O (1.58 Å) contacts and 4.8 H···O (1.69 to 1.93 Å) hydrogen bonds, for the two new faces together."]}, "run_times": {"this_property": ["The learned potential PET-OMat, first guess at the structure, which DFT may not use (68 atoms): 15 s on 4 vCPUs (Intel Xeon).", "The learned potential PET-OMat, screening and relaxations of candidate slabs, 5 runs: from 7 s (at most 128 atoms) to 20 min (at most 200 atoms, 7 faces) on 16 vCPUs (AMD EPYC), summing to 33 min.", "r²SCAN relaxation in a fixed cell, 10 runs (cell with vacuum): from 40 s (136 atoms, 6 k-points, 12 steps) to 3.8 min (204 atoms, 6 k-points, 8 steps) on 16 vCPUs, summing to 17 min.", "r²SCAN single point, 18 runs: from 5 s (68 atoms, 3×3×3 k-mesh) to 2.1 min (204 atoms, 6 k-points, cell with vacuum) on 16 vCPUs, summing to 12 min.", "r²SCAN single point with band energies, 7 runs: from 5 s (68 atoms, 8 k-points, bands at 1 k-point) to 5.3 min (204 atoms, 6 k-points, bands at 14 k-points, cell with vacuum) on 16 vCPUs, summing to 17 min.", "HSE06 single point (68 atoms, 8 k-points): 28 s on 32 vCPUs (Intel Xeon).", "HSE06 single point, 5 runs (4 k-points, cell with vacuum): from 74 s (68 atoms) to 4.6 min (136 atoms) on 16 vCPUs, summing to 10 min.", "Together these used 24 vCPU-hours.", "These runs were for 5 cuts of its faces together."]}}